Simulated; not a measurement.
{"formula": "Cu2CdGeS4", "space_group": "Pmn2_1", "property": "the gap and the moments in a hybrid functional", "method": {"name": "a hybrid functional, starting from the crystal as relaxed in r²SCAN", "program": "dft", "settings": {"hybrid": "r2SCANh"}, "run_in": "r²SCANh", "as_run": ["The DFT code calculated the crystal as relaxed in r²SCAN, with no atom moved, in r²SCANh, which has 10% exact exchange at every range, with the rest of exchange and correlation from r²SCAN."], "in_general": "Bands and any moments are made self-consistent in the hybrid from the ground state's magnetic order, with atoms held and without spin–orbit coupling. The less a crystal screens, the more exact exchange it needs. In our tests against 125 nonmagnetic solids' measured gaps, HSE06 was mostly nearer where PBE0 gave under 5 eV, which averaged 0.5 too wide. PBE0 was nearer above. Beyond 6.5 eV both fell short. The DFT code gives the levels and the moments, and our own scripts find the band edges among them."}, "notes": ["The DFT code calculated the crystal as relaxed in r²SCAN, with no atom moved, in r²SCANh, which has 10% exact exchange at every range, with the rest of exchange and correlation from r²SCAN."], "structure": {"cell": {"a": 7.698, "b": 6.536, "c": 6.293}, "sites": [["Cu", "4b", 0.2494, 0.172, 0], ["Cd", "2a", 0, 0.3423, 0.498], ["Ge", "2a", 0, 0.6776, 0.9958], ["S", "2a", 0, 0.3451, 0.9027], ["S", "2a", 0, 0.7047, 0.3523], ["S", "4b", 0.2304, 0.8449, 0.863]], "relaxed_in": "r²SCAN", "starting_structure": "a measured one from the Crystallography Open Database"}, "values": {"band_gap_by_r²SCANh_in_eV": 1.49}, "notes_on_the_results": {"notes": ["Band gap (r²SCANh): 1.49 eV, direct, at Γ. r²SCAN's own gap is 0.81 eV, and direct."]}, "run_times": {"this_calculation": ["r²SCANh single point (16 atoms, 54 k-points): 32 s on 16 vCPUs (Intel Xeon).", "r²SCANh single point with band energies (16 atoms, 54 k-points, bands at 3 k-points): 60 s on 16 vCPUs (Intel Xeon).", "Together these used 25 vCPU-minutes."]}}